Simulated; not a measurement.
{"formula": "Ca4Sb2O", "space_group": "I4/mmm", "property": "point defect", "of": {"defect": "O vacancy"}, "method": {"name": "HSE06 supercell at one k-point, with the atoms held where r²SCAN+rVV10 left them after a search in PBEsol, and corrected for its size", "program": "VASP 6.6.1, with our DFT code for the band gap and the permittivities, and pydefect 0.10.1 for the correction", "known_error": "Seven anion vacancies' levels were 0.5 eV from measured ones on average."}, "notes": ["Charges from +2 to 0 were calculated, in a supercell of 49 atoms whose images lie 10.4 Å apart. There, at one mean-value k-point, away from Γ, VASP relaxed five defect structures with PBEsol, and then, with r²SCAN+rVV10, the best at each charge that the defect held. A relaxation stops, often at its first step in the second functional, once it is predicted to gain under 4 meV more in the first or 8 meV in the second, and that gain is counted. One that runs out of steps may have up to 50 meV left. The size correction (after Kumagai and Oba) uses a static permittivity of 17 to 33 by axis.", "The remaining notes are on the crystal's structure and ground state.", "The gap in r²SCAN+rVV10 is typically 20 to 30% too narrow, by our tests.", "With spin–orbit coupling a gap in r²SCAN+rVV10 is usually too narrow, so it needn't be nearer the real one than the gap without."], "caution": "Some of these results are doubtful; see the notes after them.", "values": {"host_band_gap_eV": 1.54, "stable_charges": [1, 0], "further_charges_may_be_stable": true, "transition_levels": [{"charges": "+1/0", "above_valence_band_eV": 1.02, "below_conduction_band_eV": 0.52}]}, "structure": {"cell": {"a": 4.668, "c": 16.212}, "sites": [["Ca", "4c", 0, 0.5, 0], ["Ca", "4e", 0, 0, 0.1651], ["Sb", "4e", 0, 0, 0.3607], ["O", "2a", 0, 0, 0]], "relaxed_in": "r²SCAN+rVV10", "starting_structure": "a measured one from the Crystallography Open Database"}, "ground_state": {"method": "r²SCAN+rVV10", "program": "our DFT code", "energy_above_hull_meV_per_atom": 0, "magnetic_order": "none"}, "notes_on_the_results": {"notes": ["VASP then ran HSE06 on three of the defect's structures and on the perfect cell, with the atoms held. Those are the states that were stable in r²SCAN or might become so, and the hybrid hasn't tested any other charge. The valence-band top is the perfect cell's highest level, moved by r²SCAN's step from its k-point to the true top, and the gap of 1.5 eV is HSE06's by our DFT code. These values leave out spin–orbit coupling, which narrows the ground state's gap by 0.18 eV.", "As the Fermi level rises through the gap, the defect's charge goes from +1 to 0. (+1/0) lies 1.02 eV above the valence-band top and 0.52 eV below the conduction-band bottom. No negative state was found to be stable in the gap.", "Counting from the valence-band top, the study from r²SCAN+rVV10's energies, in the same gap, has (+1/0) at 1.00 eV.", "At a charge of +1, with one unpaired electron and 77% of the atoms' spin on six Ca, its 6 nearest Ca (at first 2.33 to 2.68 Å away) move about 0.15 Å outwards. At a charge of 0, its 6 nearest Ca (at first 2.33 to 2.68 Å away) move about 0.1 Å outwards.", "No run was made at a negative charge, since the search stops where PBEsol shows no level of the defect's own for more electrons, so such a state isn't ruled out."]}, "run_times": {"this_property": ["Our DFT code, r²SCAN single point, 2 runs (7 atoms): 6 s (75 k-points) and 7 s (243 k-points) on 4 vCPUs (Intel Xeon Platinum 8488C).", "Our DFT code, r²SCAN single point with band energies, 5 runs (7 atoms, 75 k-points): from 4 s (bands at 5 k-points) to 8 s (bands at 55 k-points) on 4 vCPUs, summing to 29 s.", "Our DFT code, HSE06 single point with band energies (7 atoms, 147 k-points, bands at 2 k-points): 58 s on 16 vCPUs (AMD EPYC).", "Our DFT code, r²SCAN single point with band energies (7 atoms, 147 k-points, bands at 4 k-points): 7 s on 4 vCPUs (AMD EPYC).", "Our DFT code, r²SCAN DFPT Γ-point phonons, permittivity and Born charges with their ground state (7 atoms, 100 k-points, 600-point k-mesh for the density and further k-points of its own for the field's response): 37 s on 16 vCPUs (AMD EPYC).", "pydefect, finite-size charge corrections, 7 runs: 2 to 3 s each on 4 vCPUs (AMD EPYC), summing to 16 s.", "Its runs, timed or not, include those on the perfect crystal, and the semilocal search for the defect's structures."]}}